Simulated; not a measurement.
{"formula": "TiTe2", "space_group": "P-3m1", "property": "relaxed structure and ground state", "method": {"name": "LAK", "program": "VASP 6.6.1", "in_general": "The crystal is relaxed with density functional theory in VASP, a plane-wave PAW code, using LAK, a meta-GGA functional, with spin. DFT starts from a learned potential's guess (PET-MAD or PET-OMat) where that lies near the starting structure, and from the starting structure too where the guess goes far. A few collinear magnetic orders are tried wherever a moment survives, and the relaxation keeps the starting symmetry unless such an order lowers it. All this is at 0 K, for perfectly ordered crystals, without zero-point energy, spin–orbit coupling, a Hubbard U or long-range dispersion forces. VASP gives the energies, forces and stresses, and our own optimiser moves the atoms and the cell, with the stress corrected for the finite cutoff."}, "values": {"volume_Å3_per_atom": 30.72, "density_g_per_cm3": 5.46, "formation_energy_eV_per_atom": -0.695, "band_gap_eV": 0.0, "magnetic_order": "none"}, "structure": {"cell": {"a": 3.864, "c": 7.128}, "sites": [["Ti", "1a", 0, 0, 0], ["Te", "2d", "1/3", "2/3", 0.2396]], "relaxed_in": "LAK", "starting_structure": "a measured one from the Crystallography Open Database", "before_relaxation": {"space_group": "P-3m1", "cell": {"a": 3.777, "c": 6.498}, "sites": [["Ti", "1a", 0, 0, 0], ["Te", "2d", "1/3", "2/3", 0.2628]]}}, "measured": ["Measured at an unlisted temperature: a = 3.777 Å and c = 6.498 Å (Arnaud and Chevreton, Journal of Solid State Chemistry, 1981; COD 1008063). The relaxed volume is 14.8% larger. In the measured cell, the relaxed fractional coordinates put every atom within 0.16 Å of its measured place."], "notes_on_the_results": {"notes": ["Relaxed TiTe₂: space group P-3m1, 3 atoms in the primitive cell, 30.72 Å³ per atom, 5.46 g/cm³", "Neighbours: Ti has 6 Te at 2.81 Å [TiTe₆ octahedron, angles 87 to 93°]. Te has 3 Ti at 2.81 Å. The shortest Ti–Ti distance is 3.86 Å.", "The strongest bonds, judged by their lengths, form layers, and the shortest contact between those is Te–Te at 4.33 Å.", "Formation energy: −0.695 eV per atom, from ω-Ti (space group P6/mmm, ferrimagnetic in LAK, unlike the real metal; LAK puts this form 16 meV per atom lower than hcp Ti) and trigonal Te (space group P3_121).", "Magnetism: no moments. Weak ones appear on a coarse mesh of k-points, but not on the finest.", "Band gap (LAK): none, so it is a metal. The density of states at the Fermi level, averaged over about 0.1 eV, is 0.37 per eV per atom."]}, "run_times": {"this_calculation": ["VASP, LAK single point, 4 runs (3 atoms, light settings): from 33 s (75 k-points, spin-polarised) to 1.8 min (320 k-points, spin-polarised) on 4 vCPUs (Intel Xeon), summing to 4.2 min.", "The learned potential PET-OMat, finite-difference Hessian to precondition DFT's relaxation, 3 runs (3 atoms): 10 to 16 s each on 4 vCPUs (AMD EPYC), summing to 39 s.", "VASP, LAK relaxation (3 atoms, 288 k-points, spin-polarised, 5 steps): 6.2 min on 4 vCPUs (Intel Xeon).", "VASP, LAK relaxation, 2 runs (3 atoms, 1,536 k-points, spin-polarised, 3 steps): 8.9 to 14 min each on 16 vCPUs (AMD EPYC).", "VASP, LAK single point with band energies (3 atoms, 576 k-points, bands at 161 k-points): 3.5 min on 4 vCPUs (AMD EPYC).", "Together these used 7.1 vCPU-hours."]}}